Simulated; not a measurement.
{"formula": "TiGeO3", "space_group": "I4/m", "property": "band gap", "method": {"name": "HSE06, without phonons or spin–orbit coupling, but for the values that name the coupling", "program": "dft", "known_error": "In our tests on 25 oxides of early transition metals to which it gave 2 to 4 eV, HSE06 missed the measured gap, mostly an edge of absorption, by 0.4 eV on average, and was usually too wide."}, "notes": ["Coordinates of k are in the reciprocal axes of the conventional cell."], "values": {"band_gap_eV": 2.69, "gap_type": "direct", "valence_top_at": "zone-boundary point k = (1, 0, 0)", "conduction_bottom_at": "zone-boundary point k = (1, 0, 0)", "least_direct_gap_eV": 2.69, "band_gap_with_spin_orbit_eV": 2.69}, "structure": {"cell": {"a": 12.173, "c": 3.691}, "sites": [["Ti", "8h", 0.0351, 0.3535, 0], ["Ge", "8h", 0.3118, 0.3607, 0], ["O", "8h", 0.0547, 0.763, 0], ["O", "8h", 0.1048, 0.5259, 0], ["O", "8h", 0.1744, 0.2959, 0]], "relaxed_in": "r²SCAN+U+rVV10 (U = 1.4 eV on Ti)", "starting_structure": "a guess, made by putting other elements into another crystal's structure, and relaxing or resizing it with learned potentials"}, "ground_state": {"method": "r²SCAN+U+rVV10", "program": "dft", "energy_above_hull_meV_per_atom": 195, "band_gap_eV": 2.01, "magnetic_order": "none"}, "notes_on_the_results": {"notes": ["Spin–orbit coupling doesn't change the gap in r²SCAN on this structure, and so is taken not to change HSE06's.", "The remaining notes are on the crystal's structure and ground state.", "Another structure of this formula, one from the Materials Project in space group R-3, lies 76 meV per atom below the crystal."]}, "run_times": {"this_property": ["HSE06 single point with band energies (20 atoms, 40 k-points, bands at 1 k-point): 35 s on 16 vCPUs (AMD EPYC).", "r²SCAN single point, 2 runs (20 atoms): 7 s (48 k-points) and 12 s (135 k-points) on 4 vCPUs (AMD EPYC).", "r²SCAN single point with band energies (20 atoms, 48 k-points, bands at 36 k-points): 6 s on 16 vCPUs (AMD EPYC).", "r²SCAN single point with band energies (20 atoms, 48 k-points, bands at 3 k-points): 9 s on 4 vCPUs (AMD EPYC).", "r²SCAN+SOC single point with band energies (20 atoms, 48 k-points, with a search for the band edges over many further k-points): 30 s on 16 vCPUs (Intel Xeon).", "Together these used 21 vCPU-minutes.", "Of these, the runs added for a hybrid functional (methods run: HSE06) used 9.3 vCPU-minutes.", "Of these, the runs added for a study of the band edges with spin–orbit coupling (methods run: r²SCAN, r²SCAN+SOC) used 11 vCPU-minutes.", "A calculation may also rest on runs that weren't added for it."]}}